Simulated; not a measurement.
{"formula": "YbFe4Cm3O12", "space_group": "Pm", "property": "Mössbauer parameters", "of": {"nucleus": "57Fe"}, "method": {"name": "r²SCAN", "program": "dft"}, "notes": ["The parameters are for atoms at rest. Velocities are for the γ ray of 14.41 keV. They are calculated without the U, on the structure and in the magnetic order that r²SCAN+U gave. The splitting has the sign of eQVzz, for the excited level's tabulated quadrupole moment Q of +160 mb (Stone, IAEA, INDC(NDS)-0833, 2021). A site's number counts its element's sites in the structure's order.", "The isomer shift is against α-iron, at room temperature, from the density at the nucleus by a straight line that is fitted to the measured shifts of 37 sites. It puts iron(III) oxides about 0.1 mm/s too high, and high-spin iron(II) salts as much too low. A negative field opposes the moment. The field isn't given as a value for a crystal with a gap, or with O, S, F, Cl or Br, since in high-spin iron(III) salts the functional gives only about 55% of the measured one, and in high-spin iron(II) salts the orbital and dipolar parts, which are left out, can cancel most of it.", "Spin–orbit coupling is left out, which can move the gradients at and beside Yb and Cm. In our tests it moved some heavy elements' by next to nothing, and Bi's in Bi₂Se₃ by over half.", "The gradients are those of the magnetic state, whose order, uneven filling of the orbitals or slight distortion can give a site a gradient or an asymmetry that the structure's symmetry forbids.", "A range runs over a site's atoms, which the magnetic state makes differ.", "The remaining notes are on the crystal's structure and ground state.", "Nearly all the compounds of Cm from which the hull is built are copies of like elements' compounds, so a missing competing phase is likelier than usual.", "r²SCAN binds trivalent Yb too weakly, by about 0.6 eV for each Yb atom beyond its usual error, and divalent YbCl₂ by 0.4, in our tests against measurement. It also puts Yb's filled 4f levels too high, which narrows the gap of a compound of divalent Yb or closes it.", "The ground state's two gaps alone don't show whether spin–orbit coupling has inverted the bands.", "Beside the open 4f shell of trivalent Ce, Eu or Yb, the gap in r²SCAN+U usually opens at the 4f levels, and was 4 to 8 times too narrow in our tests on five oxides.", "With spin–orbit coupling a gap in r²SCAN+U is usually too narrow, unless the bands are inverted, so it needn't be nearer the real one than the gap without.", "r²SCAN+U can choose the wrong magnetic order, or give one to a crystal that really has none."], "caution": "The crystal's structure or ground state is in some doubt; see the notes after the results.", "values": {"sites": {"Fe1": {"isomer_shift_mm_per_s": 0.49, "quadrupole_splitting_mm_per_s": {"from": 0.29, "to": 0.31}, "Vzz_1e21_V_per_m2": {"from": 1.57, "to": 1.75}, "asymmetry": {"from": 0.68, "to": 0.8}, "Vzz_axis": "towards a neighbouring O", "contact_hyperfine_field_T": null, "spin_moment_in_atomic_sphere_μB": 3.79}, "Fe2": {"isomer_shift_mm_per_s": 0.48, "quadrupole_splitting_mm_per_s": 0.08, "Vzz_1e21_V_per_m2": {"from": 0.47, "to": 0.49}, "asymmetry": {"from": 0.17, "to": 0.22}, "contact_hyperfine_field_T": null, "spin_moment_in_atomic_sphere_μB": 3.8}}, "mean_isomer_shift_mm_per_s": 0.48}, "structure": {"cell": {"a": 5.372, "b": 7.717, "c": 5.621, "beta": 90.27}, "sites": [["Yb", "1a", 0.0035, 0, -0.0023], ["Fe", "2c", 0.0189, 0.2474, 0.4327], ["Fe", "2c", 0.5181, 0.2465, 0.9322], ["Cm", "1a", 0.5333, 0, 0.492], ["Cm", "1b", 0.0334, 0.5, 0.8744], ["Cm", "1b", 0.5018, 0.5, 0.3707], ["O", "1a", 0.114, 0, 0.3886], ["O", "1a", 0.4004, 0, 0.9004], ["O", "1b", 0.6122, 0.5, 0.9572], ["O", "1b", 0.9225, 0.5, 0.4618], ["O", "2c", 0.2181, 0.2986, 0.1332], ["O", "2c", 0.3222, 0.2985, 0.6304], ["O", "2c", 0.721, 0.1963, 0.227], ["O", "2c", 0.8254, 0.191, 0.7383]], "relaxed_in": "r²SCAN+U (U = 2.5 eV on Fe)", "starting_structure": "a guess, made by putting other elements into another crystal's structure, with its cell estimated from like compounds, by learned potentials and a fit to DFT's volumes"}, "ground_state": {"method": "r²SCAN+U", "program": "dft", "energy_above_hull_meV_per_atom": 9, "magnetic_order": "ferrimagnetic"}, "notes_on_the_results": {"notes": ["At Fe1 the calculation gives a contact hyperfine field of −31.0 T.", "At Fe2 the calculation gives a contact hyperfine field of −31.1 T.", "The remaining notes are on the crystal's structure and ground state.", "The electrons with a U may settle in several states, and this is the lowest that a search found in this cell."]}, "run_times": {"this_property": ["r²SCAN single point (20 atoms, 36 k-points, spin-polarised): 3.9 min on 16 vCPUs (Intel Xeon).", "r²SCAN single point, 2 runs (20 atoms, 168 k-points, spin-polarised): 4.7 to 14 min each on 32 vCPUs.", "r²SCAN single point with electric field gradients, with its SCF unconverged (20 atoms, 168 k-points, spin-polarised): 36 min on 16 vCPUs (Intel Xeon).", "r²SCAN single point with electric field gradients (20 atoms, 168 k-points, spin-polarised): 3.4 min on 32 vCPUs (AMD EPYC).", "r²SCAN single point, with its SCF unconverged (20 atoms, 168 k-points, spin-polarised): 5.8 min on 16 vCPUs (AMD EPYC).", "Together these used 24 vCPU-hours."]}}